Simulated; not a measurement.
{"formula": "Cu2Zn7Ga2", "space_group": "C2/m", "property": "relaxed structure and formation energy", "method": {"name": "r²SCAN", "program": "dft", "known_error": "On alloys and other crystals with few anions or none in our tests, it missed measured formation enthalpies by 0.05 eV per atom and volumes by 1.5% on average. Its competing phases and elements may have used any of our builds. Put on one zero, their energies agreed within 0.13 meV per atom in nine of ten, but about one magnetic run in fifty ended in another state."}, "notes": ["The hull is built from a list of measured and predicted phases of these elements, in the same method. Most of those were relaxed by a learned potential and then loosely by DFT, which in a few left the potential's cell as it was.", "In our tests the cohesive energies of 22 transition metals missed by 0.4 eV per atom on average, and a compound carries its elements' errors in proportion.", "The states at the Fermi level are averaged over about 0.1 eV.", "A label such as Zn1 counts that element's sites, in the structure's order.", "The formation energy is relative to fcc Cu, hcp Zn and α-Ga.", "Our list of phases has no other structure of this formula, so none was compared."], "caution": "Some of these results are doubtful; see the notes after them.", "structure": {"cell": {"a": 6.5, "b": 7.629, "c": 6.494, "beta": 102.17}, "sites": [["Cu", "4i", 0.3874, 0, 0.1546], ["Zn", "2a", 0, 0, 0], ["Zn", "4i", 0.1308, 0, 0.3916], ["Zn", "8j", 0.2201, 0.3153, 0.1796], ["Ga", "4h", 0, 0.3158, 0.5]], "relaxed_in": "r²SCAN", "before_relaxation": {"source": "a calculated one from the Alexandria database", "space_group": "C2/m", "cell": {"a": 6.784, "b": 7.805, "c": 6.428, "beta": 101.33}, "sites": [["Cu", "4i", 0.3827, 0, 0.1507], ["Zn", "2a", 0, 0, 0], ["Zn", "4i", 0.1493, 0, 0.4139], ["Zn", "8j", 0.209, 0.3123, 0.1817], ["Ga", "4h", 0, 0.3136, 0.5]]}}, "values": {"formation_energy_eV_per_atom": 0.006, "energy_above_hull_meV_per_atom": 72, "cohesive_energy_eV_per_atom": 2.15, "band_gap_eV": 0.0, "states_at_fermi_level_per_eV_per_atom": 0.26, "unenhanced_sommerfeld_coefficient_mJ_per_K2_per_mol_of_atoms": 0.6, "density_g_per_cm3": 7.64, "volume_Å3_per_atom": 14.31, "magnetic_order": "none", "dimensions_of_bonding": 3, "is_polar": false, "nearest_neighbours_Å": {"Zn–Zn": 2.43, "Cu–Zn": 2.5, "Cu–Ga": 2.62}, "neighbours": {"Cu": "8 Zn at 2.50 to 2.66 Å, 2 Ga at 2.62 Å and 1 Cu at 2.72 Å", "Zn1": "10 Zn (2 at 2.51, 4 at 2.75 and 4 at 2.91 Å) and 2 Cu at 2.51 Å [distorted icosahedron]", "Zn2": "8 Zn (2 at 2.43 to 2.51 and 6 at 2.89 to 3.09 Å), 1 Cu at 2.50 Å and 4 Ga (2 at 2.70 and 2 at 2.74 Å)", "Zn3": "3 Cu (2 at 2.56 and 1 at 2.66 Å), 7 Zn at 2.64 to 3.09 Å and 2 Ga at 2.65 and 2.76 Å", "Ga": "2 Cu at 2.62 Å, 8 Zn at 2.65 to 2.76 Å and 1 Ga at 2.81 Å"}, "lowest_mixture_of_other_formulas": [{"formula": "CuZn7", "space_group": "P-6m2", "share_of_atoms": 0.424, "formation_energy_eV_per_atom": -0.048, "structure_is_from": "Alexandria"}, {"formula": "Cu17Zn35", "space_group": "P1", "share_of_atoms": 0.394, "formation_energy_eV_per_atom": -0.115, "structure_is_from": "the Materials Project"}, {"formula": "Ga", "share_of_atoms": 0.182}], "energy_above_that_mixture_meV_per_atom": 72}, "notes_on_the_results": {"notes": ["DFT reaches this structure both by itself and after a learned potential has taken the relaxation's first steps. No distortion of lower symmetry was looked for, except any that an order of spins or orbitals brings, so the crystal may be unstable against one.", "In a separate calculation of its elastic constants at 0 K, a strain lowered the structure's energy, so it came out mechanically unstable. These values are for it undistorted.", "No lower state came from starting with parallel spins.", "Its electrons could fill whole bands, but these overlap the next by at least 1.99 eV."]}, "run_times": {"relaxation_and_ground_state": ["The learned potential PET-MAD, first guess at the structure, which DFT may not use (11 atoms): 11 s on 4 vCPUs (AMD EPYC).", "r²SCAN single point, 3 runs (11 atoms): from 11 s (245 k-points, light settings) to 16 s (60 k-points, spin-polarised) on 4 vCPUs (AMD EPYC), summing to 41 s.", "r²SCAN single point, 3 runs (11 atoms): from 8 s (245 k-points, spin-polarised, light settings) to 12 s (600 k-points) on 16 vCPUs (AMD EPYC), summing to 30 s.", "r²SCAN relaxation, 4 runs (11 atoms): from 15 s (96 k-points, 9 steps) to 25 s (256 k-points, 10 steps) on 16 vCPUs (AMD EPYC), summing to 84 s.", "r²SCAN single point with band energies (11 atoms, 288 k-points, bands at 399 k-points): 25 s on 16 vCPUs (AMD EPYC).", "Together these used 41 vCPU-minutes."]}}